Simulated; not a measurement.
{"step": "Ru(EtCp)2* + H* → Ru(EtCp)* + EtCpH*", "abbreviations": {"EtCpH": "1-ethylcyclopentadiene, C7H10", "EtCp": "ethylcyclopentadienyl, C7H9"}, "face": "Ru(10-11)", "about": "Part of a network of reactions for the thermal atomic layer deposition of Ru on itself. The slab was cut from the crystal at rev-vdW-DF2's lattice (a = 2.711, c = 4.276 Å), and is 6.5 Å thick, with its lowest 50% of atoms held. In rev-vdW-DF2 its surface energy is 10% above that of the lowest face that was tried, (0001). In rev-vdW-DF2's tests of this slab with Cl, CO and an adatom, a finer k-mesh than the energies' moved an energy of adsorption by up to 0.02 eV (1.0%), a wider cell (where the site was the same) by 0.008 eV (0.4%), and more held layers by 0.09 eV (4.8%), where the percentages are of those energies' mean size.", "method": "Plane-wave PAW DFT in our DFT code. rev-vdW-DF2 made the structures and vibrations, from starts that learned potentials proposed, and r²SCAN+rVV10, optB88-vdW and RPBE are single points on those structures. optB88-vdW is close kin to rev-vdW-DF2, so their agreement shows little, and RPBE has no dispersion, so it binds large fragments too weakly. A star marks what is adsorbed. Each fragment is alone in its cell on a clean face, where a film that grows is crowded and rough. Energies are electronic, with no zero-point energy unless they say so. The slab is Ru96, with its lowest 48 atoms held, in a cell of 1.59 nm² by 25 Å, with a dipole correction. Its k-mesh is 2×2 shifted for structures and 2×2 shifted for energies, which are extrapolated from a Gaussian smearing of 0.2 eV. Each energy had a search for lower electronic states. rev-vdW-DF2's also tested for a magnet, and the other methods have spin only where it found one. Wavenumbers are with the slab held still, so by the reduced mass the stretch of a bond to one of its atoms is too low, by up to about half where that atom is much the lighter. Reactants and products are each at their lowest found, and apart, from runs that aren't among those timed here. For a metal complex that any cycle doses, a whole silane, H2, O2, O3 and N2O, that is only among the forms in which it lands from the gas. Atoms count as bonded within 1.22 times the sum of their covalent radii plus 0.1 Å, and hollows of different stacking aren't told apart.", "search": "The learned potential PET-MAD began 64 scans, and refined the lowest. Another learned potential climbed from 32 copies of the lowest tops. DFT tried 4 of the lowest paths, and a lower one may exist. Moves between sites and conformers are taken to be faster than the step. One calculator jumped between all these structures, which is the likely cause of any warning on its trajectory's energy.", "known_errors": ["Against 15 barriers of small molecules on Ru, Rh, Ir and NiAl, derived from measurements (three are those of functionals that match molecular beams, one of them RPBE), the mean absolute error was 0.41 eV (46% of the mean size) in rev-vdW-DF2, 0.50 (55%) in r²SCAN+rVV10, 0.35 (39%) in optB88-vdW and 0.16 (18%) in RPBE. On average rev-vdW-DF2 put the 7 from the gas 0.56 eV (77%) too low, the 5 splittings on the surface 0.29 eV (31%) too low and the 3 recombinations 0.28 eV (22%) too high. In rev-vdW-DF2, 29 differences between them of over 0.2 eV (0.87 on average) were 58% off, and 86% had the right sign. So rev-vdW-DF2 missed our pass mark (0.2 eV and 25%, with differences under 50% off and 85% right in sign). RPBE met it. Trends between faces are barely tested. No measured case had a halogen, a precursor or a large ligand, or was on Mo or a silicide.", "In all 26 whole reactions that were checked against tabulated enthalpies (of metal halides, carbonyls and RuO₄), all four methods put the way from the gaseous precursor to the film too far uphill, by a mean 1.6 to 1.9 eV a molecule (47% to 57% of the mean size). Their spread doesn't show this error, and how it's shared among the steps is unknown.", "A random 162 steps were searched again on PET-MAD alone, about three times as hard and from another seed. In rev-vdW-DF2 its top was over 0.1 eV lower (about 14% of a typical barrier) in 24, and that much higher in 11. Only 10 of the lower ones were converged saddles that lead to the products, and those were at most 0.5 eV lower.", "As a test of the program alone, VASP made r²SCAN+rVV10 single points on the same structures for 1099 steps of smaller fragments without spin. Its barriers differed from our DFT code's by a mean 0.004 eV (0.6% of their mean size), and by at most 0.03."], "outcome": "On the lowest proposed path DFT couldn't converge this step's saddle, so the barrier is only an estimate, which may be too high or too low. The top is no stationary point: DFT relaxed it with its reacting coordinates held where PET-MAD's path was highest, and with springs on any other bond within the adsorbate that was about to part. Its distances from the slab were held too, as a first relaxation slid away from that point or was otherwise unsound. ", "reaction_energy_eV": {"rev-vdW-DF2": -2.36, "r²SCAN+rVV10": -2.51, "optB88-vdW": -2.34, "RPBE": -1.67, "range": "0.84 eV, 38% of their mean size (0.17 eV without RPBE)", "signs": "agree"}, "in_rev-vdW-DF2": {"apart": {"Ru(EtCp)2*": "C to 1 Ru (×2); C to 2 Ru (×2)", "H*": "H to 3 Ru", "Ru(EtCp)*": "Ru to 4 Ru", "EtCpH*": "C to 1 Ru (×2); C to 2 Ru (×2); H to 1 Ru"}, "at_the_top": {"bonds_to_the_slab_Å": {"C26–Ru(s)": [2.22], "C28–Ru(s)": [2.24, 2.44], "C30–Ru(s)": [2.17, 2.28], "H31–Ru(s)": [2.01], "C32–Ru(s)": [2.24], "H34–Ru(s)": [1.81, 1.83]}, "own_bonds_Å": {"C2–C6": 1.52, "Ru1–C9": 2.15, "C6–C9": 1.49, "Ru1–C10": 2.17, "C9–C10": 1.44, "Ru1–C12": 2.18, "C10–C12": 1.43, "Ru1–C14": 2.12, "C12–C14": 1.43, "Ru1–C16": 2.09, "C9–C16": 1.45, "C14–C16": 1.45, "C18–C22": 1.52, "C22–C25": 1.5, "C25–C26": 1.44, "C26–C28": 1.47, "Ru1–C30": 2.32, "C28–C30": 1.5, "Ru1–H31": 1.94, "C30–H31": 1.21, "Ru1–C32": 2.35, "C25–C32": 1.43, "C30–C32": 1.51}, "bader_charge_e": -0.43, "bader_charges_e": {"Ru1": 0.55, "C2": 0.02, "C6": 0.07, "C9": -0.06, "C10": -0.1, "C12": -0.1, "C14": -0.08, "C16": -0.09, "C18": 0.02, "C22": 0.05, "C25": -0.04, "C26": -0.13, "C28": -0.22, "C30": -0.31, "C32": -0.26}, "work_function_eV": {"clean": 5.2, "with_it": 3.77}, "d_band_centre_of_the_bonded_atoms_when_clean_eV": -1.38, "largest_move_of_a_slab_atom_Å": 0.12, "wavenumbers_cm-1": "25 36 43 53 72 79 89 99 108 117 143 172 179 187 239 250 270 275 327 367 370 375 390 399 424 473 501 505 547 564 596 617 700 715 723 726 742 785 794 802 805 826 849 855 871 873 883 948 956 962 967 996 1008 1015 1031 1033 1036 1045 1045 1070 1128 1160 1176 1205 1213 1220 1229 1267 1284 1309 1324 1329 1342 1345 1356 1356 1368 1377 1405 1411 1421 1428 1436 1442 1899 2686 2856 2862 2868 2873 2910 2917 2958 2966 2992 3011 3082 3084 3086 3126 3134 3147"}}, "notes": ["Ru(EtCp)2* is taken as it lands from the gas, with no full bond from its Ru to the slab. A form with one may be much lower, and may be the one in which it lands on another face.", "Whatever has over nine atoms other than H is in a wider cell than the rest. Each energy is taken against its own cell's clean slab."], "run_times": ["a search for a fragment's poses with the learned potential PET-MAD (129 atoms): 1,584 s on 16 vCPUs (AMD EPYC).", "a search for a step's saddles with the learned potential PET-MAD (130 atoms): 6,412 s on 16 vCPUs (AMD EPYC).", "rev-vdW-DF2 search for a saddle and its ends in our DFT code, with the learned potential PET-MAD choosing the steps (130 atoms): 21,862 s on 16 vCPUs (Intel Xeon).", "rev-vdW-DF2 relaxation of a slab in our DFT code (96 atoms): 107 s on 16 vCPUs (Intel Xeon).", "rev-vdW-DF2 single point on a slab in our DFT code, with a search for lower electronic states, 3 runs (96 to 130 atoms): 45 to 907 s each on 16 vCPUs (AMD EPYC, Intel Xeon).", "r²SCAN+rVV10 single point on a slab in our DFT code, with a search for lower electronic states, 2 runs (96 to 130 atoms): 422 to 807 s each on 16 vCPUs (Intel Xeon).", "optB88-vdW single point on a slab in our DFT code, with a search for lower electronic states, 2 runs (96 to 130 atoms): 58 to 178 s each on 16 vCPUs (AMD EPYC, Intel Xeon).", "RPBE single point on a slab in our DFT code, with a search for lower electronic states, 2 runs (96 to 130 atoms): 39 to 162 s each on 16 vCPUs (AMD EPYC, Intel Xeon).", "searches for saddles and their ends with a learned potential, and not DFT (130 atoms): 34 s on one shared H100.", "rev-vdW-DF2 relaxation of a held top in our DFT code, with the learned potential PET-MAD choosing the steps (130 atoms): 475 s on 16 vCPUs (Intel Xeon).", "rev-vdW-DF2 force constants of an adsorbate by finite differences in our DFT code, 6 runs (130 atoms): 1,158 to 2,354 s each on 16 vCPUs (AMD EPYC, Intel Xeon)."]}